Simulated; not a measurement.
{"formula": "Zr2Rh5GaB2", "space_group": "P4/mbm", "property": "orbital make-up of the electronic states", "method": {"name": "r²SCAN, with Löwdin's projections of the states", "program": "our DFT code", "known_error": "In our tests on 61 crystals, our DFT code and VASP agreed within 0.05 eV on a centre and 1 point on a share nine times in ten, but another choice of orbitals often changes a share by 10 to 60% of itself, and typically moves a centre by 0.1 eV, or by 0.3 for an early metal's d and 0.7 for a metal's p."}, "notes": ["Our DFT code projects the states on free atoms' orbitals, made orthogonal by Löwdin's method, and our own script averages over energy, so counts and shares are approximate.", "A shell's centre is the mean energy of the middle 80% of its filled states, over all its element's atoms, and its marks are the means around their 10% and 90% points. Its count includes its share of the bonds, so a formally empty shell has one too.", "Energies are from the Fermi level, and states are counted down to −12 eV, or −17 for Zr 4d, Ga 4s, Ga 4p and B 2p. A shell may have gaps between its marks, so its centre is a mean and needn't be a level. Weight in a distant band can pull a mark far out, and the centre too.", "Densities of states are of both spins, and are converged to about 5%, except beside narrow peaks and in dips. Those at the Fermi level are averaged over about 0.1 eV, so beside a steep edge they take in its tail.", "The rest of the states lies in shells that aren't named, such as most elements' outer s, or in no orbital, as between the atoms. Most metals' empty p shells aren't projected on, so their neighbours' counts and shares take in part of that weight."], "structure": {"cell": {"a": 9.179, "c": 3.192}, "sites": [["Zr", "4g", 0.1754, 0.6754, 0], ["Rh", "2c", 0, 0.5, 0.5], ["Rh", "8j", 0.0705, 0.2171, 0.5], ["Ga", "2a", 0, 0, 0], ["B", "4g", 0.3768, 0.8768, 0]], "relaxed_in": "r²SCAN", "starting_structure": "a calculated one from the Alexandria database"}, "values": {"filled_shells": {"Zr 4d": {"electrons_per_atom": 2.8, "centre_eV": -3.51, "lower_mark_eV": -6.7, "upper_mark_eV": -0.8}, "Rh 4d": {"electrons_per_atom": 8.2, "centre_eV": -3.65, "lower_mark_eV": -6.0, "upper_mark_eV": -1.7}, "Ga 4s": {"electrons_per_atom": 1.1, "centre_eV": -7.75, "lower_mark_eV": -9.2, "upper_mark_eV": -4.6}, "Ga 4p": {"electrons_per_atom": 2.3, "centre_eV": -3.86, "lower_mark_eV": -6.9, "upper_mark_eV": -1.3}, "B 2p": {"electrons_per_atom": 2.5, "centre_eV": -4.8, "lower_mark_eV": -6.7, "upper_mark_eV": -1.7}}, "states_at_the_fermi_level_per_eV_per_atom": 0.36, "mean_states_per_eV_per_atom_in_ranges_from_the_fermi_level": {"−1.5 to 0 eV": 0.35, "−0.3 to 0 eV": 0.33, "0 to 0.3 eV": 0.45, "0 to 1.5 eV": 0.73}, "shares_at_the_fermi_level_percent": {"Rh 4d": 49, "Zr 4d": 32, "B 2p": 7, "Ga 4p": 4, "Ga 4s": 1, "the rest": 7}, "states_at_the_fermi_level_per_eV_per_atom_of_its_element": {"Zr 4d": 0.58, "Rh 4d": 0.35, "Ga 4s": 0.035, "Ga 4p": 0.13, "B 2p": 0.13}}, "ground_state": {"method": "r²SCAN", "program": "our DFT code", "energy_above_hull_meV_per_atom": 15, "magnetic_order": "none"}, "notes_on_the_results": {"notes": ["Within 1.5 eV of the Fermi level the density of states, per eV and atom and averaged over about 0.1 eV, is highest (1.19) at +1.00 eV. It stays above half of that from +0.38 to +1.38 eV. Within 1.5 eV of the Fermi level it is lowest (0.16) at −0.50 eV."]}, "run_times": {"this_property": ["Our DFT code, r²SCAN single point with density of states (20 atoms, 176 k-points, 1,029-point k-mesh for the density of states): 72 s on 16 vCPUs (Intel Xeon)."]}}